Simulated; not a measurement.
{"formula": "VSiO(PO4)2", "space_group": "P4/ncc", "property": "lattice thermal conductivity", "of": {"temperature_K": 300}, "method": {"name": "the phonons' Boltzmann equation with three-phonon, four-phonon and isotope scattering but none by spins, and wave-like tunnelling between branches, on forces from r²SCAN+U", "program": "The DFT code, phono3py 4.13 and FourPhonon 1.3, with our own scripts for the force constants", "known_error": "Our test against measurement left out runs that failed such a check."}, "notes": ["The forces are those of the antiferromagnetic state that was calculated, at 0 K. Heat that the spins carry is left out, and so is their scattering of phonons. That scattering would lower the lattice's part, above all where the spins are disordered. In our test at 300 K, MnF₂, MnO and MnTe, and NiO and Fe₂O₃ with a U, came out at 0.7 to 1.4 times their measured conductivities, but Cr₂O₃ at 3.4 times.", "An element's sites are numbered in the order in which the structure lists them.", "Wavevectors q are in the reciprocal axes of the conventional cell.", "The remaining notes are on the crystal's structure and ground state.", "r²SCAN+U can choose the wrong magnetic order, or give one to a crystal that really has none.", "A U can give moments to a compound with one d electron that really has none, as it does the metal SrVO₃, and VO₂, whose ions really pair."], "caution": "Some of these results are doubtful; see the notes after them.", "values": {"conductivity_W_per_m_K": null}, "structure": {"origin_choice": 2, "cell": {"a": 8.739, "c": 8.151}, "sites": [["V", "4c", 0.25, 0.25, 0.1445], ["Si", "4b", 0.75, 0.25, 0], ["P", "8f", 0.0706, 0.9294, 0.25], ["O", "4c", 0.25, 0.25, 0.4489], ["O", "16g", 0.0886, 0.0963, 0.6902], ["O", "16g", 0.1094, 0.6905, 0.6115]], "relaxed_in": "r²SCAN+U (U = 1 eV on V)", "starting_structure": "a measured one from the Crystallography Open Database"}, "ground_state": {"method": "r²SCAN+U", "program": "dft", "energy_above_hull_meV_per_atom": 6, "magnetic_order": "antiferromagnetic", "kind_of_order_is_decided_in_this_method": false}, "notes_on_the_results": {"notes": ["The conductivity isn't settled, since the mesh of phonons is too coarse for it.", "The solution itself came to 4.06 W/(m K), as a mean over directions. That and the figures below may be far off, and count as no values. The force constants were fitted to the forces in 28 randomly displaced supercells, with Born charges found by perturbation theory with PBEsol+U, on the crystal as relaxed in that, with a U of 2.4 eV on V.", "By direction, the solution came to 4.52 W/(m K) in the plane of a and b, and 3.14 along c. These values by direction aren't settled, since the mesh of phonons is too coarse for them.", "The heat capacity is 2.13 MJ/(m³ K). In displacements as large as classical thermal motion's, the cubic forces are 13% of the harmonic ones. The strongest bonds set that figure, which says little of a loosely held atom. Over all the modes, most of which carry little heat, the phonons' widths are on average 1.7% of their frequencies. Four-phonon collisions make 15% of the scattering of those that carry the heat.", "Half of the heat is carried by phonons below 53 cm⁻¹, and nine tenths below 289, in a spectrum that reaches 1322 and whose widest gap runs from 814 to 956. Half is carried by free paths of over 44 nm, in modes that hold 0.43% of the heat capacity. Half is carried by phonons that are faster than 3.5 km/s, and half by those that live longer than 14 ps. These medians follow whichever modes still carry the heat, so more scattering can raise them.", "By frequency, in steps of 50 cm⁻¹ from zero, the shares of the heat are 46, 27, 6, 7, 3, 2, 2, 2, 1 and 1%, with 4% above 500. By branch, counted from the lowest at each wavevector, the first 6 carry 18, 33, 18, 1, 1 and 1%, and the other 150 together 28%.", "These are the 8 modes with the largest shares of the heat on this mesh of 125 wavevectors, each with its number of equivalent wavevectors, its frequency, speed and lifetime, and their joint share: branch 3 at q = (1/5, 0, 0), ×4, 46 cm⁻¹, 5.6 km/s, 29 ps, 9.7%; branch 2 at q = (1/5, 0, 0), ×4, 37 cm⁻¹, 4.4 km/s, 38 ps, 8.0%; branch 2 at q = (1/5, 1/5, 0), ×4, 46 cm⁻¹, 4.1 km/s, 46 ps, 7.2%; branch 2 at q = (1/5, 0, 1/5), ×8, 46 cm⁻¹, 4.0 km/s, 18 ps, 5.6%; branch 2 at q = (1/5, 1/5, 1/5), ×8, 54 cm⁻¹, 3.8 km/s, 22 ps, 5.1%; branch 1 at q = (1/5, 0, 0), ×4, 27 cm⁻¹, 3.5 km/s, 35 ps, 4.6%; branch 3 at q = (1/5, 1/5, 0), ×4, 64 cm⁻¹, 4.2 km/s, 17 ps, 2.8%; branch 1 at q = (1/5, 0, 1/5), ×8, 40 cm⁻¹, 3.1 km/s, 14 ps, 2.7%. The modes nearest Γ also stand for the longer waves that the mesh misses, so their shares, and those of the lowest frequencies, depend on the mesh.", "It would be 18% higher without four-phonon scattering, 1% higher with one isotope of each element, and the same by relaxation times. Tunnelling between modes gives 13% of it, or 0.52 W/(m K), which is left out of the shares of the heat above. Our own correction for the longest sound waves, which phono3py's mesh samples poorly, gives 18% of the conductivity. In grains of 100 nm, whose walls scatter every phonon, it is 2.75 W/(m K), or 68% as much. Of the heat in those grains, tunnelling aside, half is carried below 71 cm⁻¹ and nine tenths below 385, and the lowest three branches carry 52%. Tunnelling isn't calculated again for the mean values without four-phonon scattering, with one isotope of each element and in grains, but is held at 0.52 W/(m K).", "By the fitted force constants, the lowest optical mode at Γ is 64 cm⁻¹, with 79% of its kinetic energy on O (41% on O2 and 26% on O3), 10% on P and 10% on Si; and the lowest mode of the waves that double the cell, at X, is 64 cm⁻¹, moving the atoms mostly along c, with 54% of its kinetic energy on O (25% on O2 and 23% on O3), 21% on P and 15% on V.", "A separate calculation of its harmonic spectrum, by frozen waves, found no imaginary mode at its own wavevectors.", "The remaining notes are on the crystal's structure and ground state.", "The magnetic order is undecided, since the lowest states are too close to rank with confidence.", "The gap depends on the order: in r²SCAN+U and on the same k-points, another state, with a net moment of 1.0 μB per formula unit, has a gap that is 0.11 eV narrower."]}, "run_times": {"this_property": ["Drawing of randomly displaced supercells: 4 s on 4 vCPUs (AMD EPYC).", "r²SCAN+U single point, 32 runs (spin-polarised): from 34 s (156 atoms, 2 k-points) to 3.3 min (260 atoms, 4 k-points) on 16 vCPUs (AMD EPYC), summing to 36 min.", "PBEsol+U single point, 2 runs (52 atoms, 3×3×3 k-mesh, spin-polarised): 46 to 50 s each on 4 vCPUs (AMD EPYC).", "PBEsol+U single point (52 atoms, 54 k-points, spin-polarised): 32 s on 16 vCPUs (AMD EPYC).", "PBEsol+U search for the lowest filling of the orbitals (52 atoms, 4 k-points, spin-polarised, light settings): 22 s on 4 vCPUs (AMD EPYC).", "PBEsol+U relaxation (52 atoms, 3×3×3 k-mesh, spin-polarised, 7 steps): 45 s on 16 vCPUs (AMD EPYC).", "PBEsol+U single point with band energies, 2 runs (52 atoms, 54 k-points, spin-polarised): 78 s (bands at 38 k-points) and 95 s (bands at 54 k-points) on 16 vCPUs (AMD EPYC).", "PBEsol+U DFPT permittivity and Born charges with their ground state (52 atoms, 36 k-points, 4×4×4 k-mesh for the field's response in a reduced basis, spin-polarised): 10 min on 16 vCPUs (AMD EPYC).", "phono3py and FourPhonon, phonon Boltzmann transport with three-phonon scattering and randomly sampled four-phonon processes, after a fit of force constants to given forces (52 atoms, 125 three-phonon q-points): 9.7 min on 16 vCPUs (AMD EPYC).", "Together these used 16 vCPU-hours."]}}